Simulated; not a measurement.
{"material": "amorphous SiO₂/largely crystalline HfO₂ with an oxide layer of 75% U and 25% Be", "family": "dipole layers between amorphous silica and largely crystalline hafnia", "design": {"dopant": "Be", "codopant": "U", "share": 75}, "added_cations_1e14_per_cm2": {"Be": 1.81, "U": 5.44}, "method": "Learned potentials made this structure. NEP89 quenched the two films, and PET-MAD relaxed them, and then, with every mass set to 25 u, melted the middle of the stack at 5000 K, held it at 3200 K for 4.5 ps, cooled it to 1400 K in 9 ps and then to 100 K, and relaxed it. r²SCAN at 500 eV (PAW, Γ point, dipole correction) then relaxed it for up to 12 steps, towards 0.12 eV/Å. Atoms tagged 0 stayed where the potentials put them, and those tagged 2 moved as one body. The undoped stacks' and crystalline oxides' values were calculated beforehand in the DFT code, with the same PAW files. A threshold shift is the vacuum step of a blank, which is the same stack with a layer of HfO₂, less this stack's.", "check_against_measurements": "This method missed its check: for six elements, differences between mean shifts were 0.32 V off, where 0.25 was allowed and predicting no change gives 0.44. That supports a large change's direction, and not its size. The other quantities are unchecked. No measured shift was compared for Be. No measured shift was compared for U.", "limits": "There is no silicon channel, gate metal or fixed charge, and the layer was put at the interface by hand. The potentials have no explicit long-range electrostatics. PET-MAD's energies favour large dipoles more than r²SCAN's do, so it probably exaggerates differences between layers. The slab's free faces can set its gap. The melt's height is fixed by an assumed volume for each oxide, which the added thickness mostly repeats.", "note": "This is one small glass. Its step scatters from glass to glass by 0.6 to 1.2 V, depending on the layer, so only the mean of many is a prediction. A state's shares are as the DFT code divides it among the atoms, and another division would give other shares.", "zero_of_the_shifts": "The blank only adds HfO₂ to HfO₂, which should shift nothing, yet its vacuum step lies 0.26 ± 0.05 V from that of the stack with no layer, for an unknown cause. So the zero of these shifts is unsure by about that much, and those from the blank were mostly more negative than the measured ones. This layer's mean shift is negative from the blank and positive from the stack with no layer, so the calculation doesn't show which way it moves a threshold.", "threshold_shift_of_all_cells_V": {"mean": -0.044, "standard_error": 0.062, "cells": 123, "mean_from_the_stack_with_no_layer": 0.228}, "r2SCAN": {"vacuum_step_hafnia_less_silica_eV": -1.349, "slab_gap_eV": 1.669, "highest_filled_state_shares": {"O": 0.95, "Si": 0.0, "Hf": 0.05, "U": 0.01, "Be": 0.0}, "lowest_empty_state_shares": {"O": 0.09, "Si": 0.0, "Hf": 0.0, "U": 0.9, "Be": 0.0}, "threshold_shift_V": -0.347, "largest_force_left_eV_per_angstrom": 0.099, "dopants": {"Be": {"effective_coordination_number": 3.21, "oxygen_bond_angstrom": 1.58, "share_of_its_oxygens_on_Si": 0.43, "share_of_its_oxygens_on_Hf": 0.71}, "U": {"effective_coordination_number": 4.61, "oxygen_bond_angstrom": 2.02, "share_of_its_oxygens_on_Si": 0.17, "share_of_its_oxygens_on_Hf": 0.46}}, "Si_O_Si_bridges": 42, "oxygens_on_one_Si": 12, "O_O_bonds": 0}, "structure_from_the_learned_potentials": {"cell_angstrom": [10.5, 10.5, 30.0], "elements": "O O O O O Si Si O O O O O O O Si O O Si O O O Si Si Si Si O O Si O O O Si O Si O O O O O O O Si O O O Si O Si O O Si Si O O Si O Si O O Si Si O O O Si O Si O O Si O Si O O O O Hf Hf O Hf Hf O O O O O O O O Hf O O Hf Hf O Hf O Hf Hf O O O Hf O Hf Hf O Hf O Hf O O O O Hf O Hf Hf O Hf O Hf O Hf O O O O O O O O O O O O O O O Hf Hf Hf O O U Be O U O Be O O O O O U O O O O O O O O O O U O O O U U", "tags": "0001000011000001111000010111010011111001001001101011111011010011100111102112122122111112222121222111112112221121221212221112111222121122212121121111111111111111111111111111", "positions_angstrom": [[8.595, 2.858, 5.314], [7.49, 2.323, 7.625], [4.572, 2.184, 7.909], [1.613, 4.333, 15.017], [8.938, 7.068, 8.566], [7.246, 3.088, 6.216], [4.482, 1.883, 6.32], [7.182, 4.684, 6.498], [8.1, 3.112, 11.693], [4.584, 0.124, 9.703], [0.291, 10.341, 7.979], [3.583, 8.041, 5.862], [9.866, 8.601, 6.273], [5.073, 6.066, 6.427], [10.054, 2.414, 5.917], [10.303, 4.64, 11.584], [4.419, 3.712, 18.415], [4.64, 1.774, 9.554], [3.324, 2.408, 10.301], [5.875, 2.416, 5.636], [7.478, 7.368, 6.464], [3.532, 6.531, 6.466], [8.811, 2.454, 8.547], [4.982, 6.62, 16.232], [6.568, 6.095, 7.001], [9.0, 3.786, 9.385], [0.609, 9.429, 12.656], [3.023, 2.362, 11.935], [2.935, 6.519, 7.987], [3.501, 5.254, 10.031], [10.207, 0.818, 5.579], [3.209, 9.513, 6.45], [2.059, 6.369, 11.808], [9.926, 8.779, 11.746], [8.652, 5.017, 16.362], [1.763, 1.323, 12.178], [8.968, 1.14, 9.457], [2.65, 5.409, 5.653], [6.499, 6.269, 8.622], [5.94, 2.28, 10.438], [4.184, 0.282, 6.075], [2.167, 3.931, 6.194], [0.95, 5.776, 9.568], [8.343, 9.506, 8.091], [10.048, 2.59, 7.527], [7.692, 6.754, 9.62], [6.685, 1.684, 13.173], [9.527, 10.202, 8.989], [8.026, 5.628, 10.707], [0.786, 3.398, 5.49], [3.561, 6.541, 11.031], [1.992, 10.217, 12.16], [9.914, 9.455, 10.318], [3.896, 7.934, 10.27], [0.608, 5.969, 11.134], [2.064, 4.099, 7.828], [3.486, 9.417, 9.638], [2.225, 9.802, 10.588], [1.741, 9.798, 5.855], [8.856, 4.262, 10.908], [8.673, 8.107, 7.297], [3.147, 9.31, 8.052], [10.187, 7.223, 11.472], [6.926, 0.176, 15.198], [7.134, 8.147, 12.194], [3.262, 2.797, 5.789], [2.335, 5.307, 8.899], [7.216, 8.01, 10.544], [4.408, 6.279, 12.362], [6.501, 2.787, 11.946], [8.574, 8.859, 12.617], [0.245, 10.005, 6.389], [4.059, 2.702, 24.619], [10.355, 2.743, 20.968], [8.519, 7.407, 18.454], [1.617, 2.701, 24.68], [9.41, 0.949, 20.521], [2.766, 4.451, 24.254], [9.267, 7.95, 22.665], [7.333, 8.254, 17.145], [0.178, 6.2, 23.155], [9.307, 9.706, 24.615], [1.677, 5.567, 18.609], [1.07, 8.948, 16.341], [3.664, 6.989, 17.091], [5.249, 9.97, 20.97], [8.246, 9.628, 20.372], [9.307, 2.705, 24.618], [6.865, 2.703, 24.672], [2.765, 0.95, 24.253], [6.546, 0.953, 22.854], [4.476, 5.652, 14.997], [8.012, 4.452, 24.246], [8.332, 4.737, 20.756], [1.617, 9.699, 24.678], [0.18, 2.702, 23.149], [9.269, 0.959, 22.662], [7.278, 4.348, 17.795], [4.529, 4.263, 20.405], [8.984, 3.171, 14.331], [10.453, 5.882, 20.91], [0.503, 6.402, 16.49], [2.766, 7.949, 24.255], [0.231, 9.809, 21.083], [4.756, 8.083, 20.308], [5.428, 6.203, 23.145], [6.542, 4.453, 22.855], [8.013, 7.952, 24.247], [7.648, 10.13, 17.625], [0.81, 4.35, 19.82], [4.019, 0.953, 22.668], [10.016, 6.026, 14.19], [6.866, 6.203, 24.671], [4.059, 9.705, 24.625], [1.832, 7.285, 17.778], [4.017, 7.957, 22.668], [9.287, 7.863, 20.2], [8.015, 0.953, 24.245], [1.294, 0.952, 22.864], [0.181, 9.7, 23.148], [8.875, 8.136, 15.648], [6.705, 0.017, 19.3], [7.742, 1.65, 19.84], [5.428, 2.702, 23.146], [2.611, 3.771, 20.377], [3.013, 8.355, 19.499], [0.53, 8.229, 19.052], [1.292, 4.453, 22.868], [1.619, 6.2, 24.686], [4.062, 6.203, 24.622], [5.962, 8.514, 18.829], [6.867, 9.703, 24.673], [10.478, 0.511, 18.782], [1.658, 1.348, 15.424], [9.264, 4.458, 22.663], [4.015, 4.456, 22.665], [9.307, 6.202, 24.626], [7.878, 6.554, 20.879], [1.294, 7.947, 22.866], [1.656, 9.9, 19.642], [5.428, 9.703, 23.149], [2.966, 5.435, 13.767], [2.955, 0.826, 20.222], [6.544, 7.954, 22.856], [5.046, 0.038, 13.843], [5.872, 5.655, 12.669], [4.298, 1.575, 12.546], [0.513, 0.744, 16.7], [1.652, 2.727, 18.021], [4.208, 1.037, 21.116], [5.77, 7.983, 15.804], [5.058, 1.03, 18.424], [4.346, 0.904, 15.261], [5.86, 4.16, 12.438], [2.38, 0.164, 17.826], [3.414, 1.99, 18.225], [6.627, 4.316, 19.736], [4.988, 6.197, 20.957], [6.153, 5.879, 17.158], [9.802, 2.494, 16.61], [9.641, 0.296, 15.227], [6.007, 9.321, 12.562], [9.165, 4.384, 18.979], [3.18, 9.7, 13.114], [1.903, 7.144, 14.318], [6.872, 6.773, 12.916], [0.127, 7.818, 14.907], [2.796, 3.793, 12.625], [6.969, 2.824, 16.598], [5.057, 2.454, 21.064], [10.316, 4.488, 15.671], [8.012, 1.722, 15.071]]}, "structure_after_r2SCAN": {"cell_angstrom": [10.5, 10.5, 30.0], "elements": "O O O O O Si Si O O O O O O O Si O O Si O O O Si Si Si Si O O Si O O O Si O Si O O O O O O O Si O O O Si O Si O O Si Si O O Si O Si O O Si Si O O O Si O Si O O Si O Si O O O O Hf Hf O Hf Hf O O O O O O O O Hf O O Hf Hf O Hf O Hf Hf O O O Hf O Hf Hf O Hf O Hf O O O O Hf O Hf Hf O Hf O Hf O Hf O O O O O O O O O O O O O O O Hf Hf Hf O O U Be O U O Be O O O O O U O O O O O O O O O O U O O O U U", "tags": "0001000011000001111000010111010011111001001001101011111011010011100111102112122122111112222121222111112112221121221212221112111222121122212121121111111111111111111111111111", "positions_angstrom": [[8.595, 2.858, 5.314], [7.49, 2.323, 7.625], [4.572, 2.184, 7.909], [1.645, 4.162, 14.97], [8.938, 7.068, 8.566], [7.246, 3.088, 6.216], [4.482, 1.883, 6.32], [7.182, 4.684, 6.498], [8.094, 3.11, 11.668], [4.594, 0.102, 9.71], [0.291, 10.341, 7.979], [3.583, 8.041, 5.862], [9.866, 8.601, 6.273], [5.073, 6.066, 6.427], [10.054, 2.414, 5.917], [10.311, 4.619, 11.529], [4.622, 3.238, 18.262], [4.636, 1.748, 9.533], [3.298, 2.352, 10.263], [5.875, 2.416, 5.636], [7.478, 7.368, 6.464], [3.532, 6.531, 6.466], [8.811, 2.454, 8.547], [5.025, 6.292, 16.16], [6.568, 6.095, 7.001], [8.968, 3.803, 9.361], [0.589, 9.392, 12.646], [2.948, 2.333, 11.871], [2.935, 6.519, 7.987], [3.491, 5.239, 10.034], [10.207, 0.818, 5.579], [3.209, 9.513, 6.45], [2.039, 6.374, 11.787], [9.891, 8.768, 11.733], [8.658, 4.78, 16.205], [1.702, 1.29, 12.126], [8.979, 1.144, 9.464], [2.65, 5.409, 5.653], [6.499, 6.269, 8.622], [5.914, 2.268, 10.44], [4.184, 0.282, 6.075], [2.167, 3.931, 6.194], [0.947, 5.809, 9.545], [8.343, 9.506, 8.091], [10.048, 2.59, 7.527], [7.689, 6.757, 9.615], [6.674, 1.643, 13.135], [9.527, 10.202, 8.989], [8.024, 5.637, 10.71], [0.786, 3.398, 5.49], [3.544, 6.535, 11.024], [1.958, 10.187, 12.14], [9.91, 9.436, 10.309], [3.909, 7.922, 10.269], [0.593, 5.969, 11.11], [2.064, 4.099, 7.828], [3.492, 9.4, 9.632], [2.224, 9.766, 10.582], [1.741, 9.798, 5.855], [8.849, 4.265, 10.887], [8.673, 8.107, 7.297], [3.147, 9.31, 8.052], [10.162, 7.206, 11.495], [6.852, 0.033, 15.098], [7.086, 8.158, 12.177], [3.262, 2.797, 5.789], [2.335, 5.307, 8.899], [7.195, 8.012, 10.53], [4.384, 6.243, 12.353], [6.504, 2.791, 11.92], [8.534, 8.863, 12.596], [0.245, 10.005, 6.389], [4.25, 2.256, 24.483], [10.476, 2.32, 20.798], [8.589, 6.905, 18.357], [1.809, 2.256, 24.544], [9.538, 0.495, 20.416], [2.958, 4.005, 24.118], [9.458, 7.505, 22.529], [7.393, 7.814, 17.067], [0.37, 5.754, 23.019], [9.499, 9.26, 24.479], [1.617, 5.041, 18.248], [0.988, 8.723, 16.27], [3.688, 6.616, 17.0], [5.377, 9.55, 20.842], [8.412, 9.176, 20.26], [9.498, 2.26, 24.482], [7.057, 2.257, 24.536], [2.957, 0.505, 24.117], [6.738, 0.508, 22.718], [4.542, 5.377, 14.883], [8.204, 4.007, 24.11], [8.498, 4.215, 20.64], [1.809, 9.254, 24.542], [0.372, 2.257, 23.013], [9.461, 0.513, 22.526], [7.367, 4.032, 17.702], [4.709, 3.823, 20.294], [9.153, 2.931, 14.19], [10.646, 5.417, 20.742], [0.421, 6.212, 16.366], [2.957, 7.504, 24.119], [0.445, 9.442, 20.946], [4.838, 7.649, 20.22], [5.62, 5.758, 23.009], [6.734, 4.008, 22.719], [8.205, 7.506, 24.111], [7.726, 9.687, 17.524], [0.949, 3.88, 19.645], [4.21, 0.508, 22.532], [10.065, 5.813, 14.072], [7.058, 5.758, 24.535], [4.251, 9.26, 24.489], [1.848, 6.837, 17.667], [4.209, 7.511, 22.532], [9.387, 7.369, 20.079], [8.207, 0.508, 24.109], [1.486, 0.506, 22.728], [0.373, 9.255, 23.012], [8.843, 7.839, 15.526], [6.829, -0.428, 19.214], [7.871, 1.206, 19.757], [5.62, 2.257, 23.01], [2.783, 3.376, 20.138], [3.1, 7.912, 19.389], [0.624, 7.8, 18.959], [1.484, 4.008, 22.732], [1.811, 5.755, 24.55], [4.253, 5.758, 24.486], [6.073, 8.062, 18.77], [7.058, 9.258, 24.537], [10.582, 0.112, 18.625], [1.595, 1.05, 15.267], [9.455, 4.013, 22.527], [4.207, 4.011, 22.529], [9.499, 5.756, 24.49], [8.062, 6.029, 20.819], [1.486, 7.501, 22.73], [1.798, 9.481, 19.47], [5.619, 9.258, 23.013], [2.963, 5.333, 13.722], [3.123, 0.408, 20.038], [6.736, 7.508, 22.72], [5.006, 0.084, 13.821], [5.846, 5.641, 12.691], [4.215, 1.593, 12.584], [0.57, 0.499, 16.638], [1.78, 2.264, 17.864], [4.378, 0.583, 20.981], [5.804, 7.659, 15.776], [5.236, 0.574, 18.271], [4.336, 0.923, 15.307], [5.851, 4.14, 12.445], [2.524, -0.216, 17.634], [3.599, 1.541, 18.064], [6.76, 3.891, 19.63], [5.132, 5.764, 20.813], [6.183, 5.54, 17.09], [9.821, 2.245, 16.511], [9.58, 0.052, 15.15], [5.951, 9.316, 12.538], [9.254, 3.959, 18.806], [3.151, 9.722, 13.124], [1.957, 7.014, 14.325], [6.836, 6.781, 12.899], [0.109, 7.635, 14.8], [2.686, 3.777, 12.497], [7.062, 2.525, 16.475], [5.21, 2.002, 20.914], [10.335, 4.275, 15.557], [8.097, 1.496, 14.969]]}, "run_times": ["melt and quench of 2 cells with the learned potential PET-MAD, 64 runs (172 atoms): 2,895 to 4,950 s each on 4 vCPUs (AMD EPYC, Intel Xeon).", "r²SCAN relaxation, 128 runs (172 atoms): 465 to 4,455 s each on 16 vCPUs (AMD EPYC, Intel Xeon).", "HSE06 single point, 4 runs (172 atoms): 569 to 924 s each on 16 vCPUs (AMD EPYC)."]}